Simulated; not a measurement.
{"material": "amorphous Zn₄₀Sn₃₉Mg₂₁ oxide", "nominal_atomic_percent": {"Mg": 8.79, "O": 58.16, "Sn": 16.32, "Zn": 16.74}, "how_its_cells_were_made": "The learned potential PET-MAD-S 1.6 cooled 6 melts of about 102 atoms (starting temperature 3300 to 3800 K) at 72 to 220 K/ps, with its pressure corrected to DFT's, to 45% of their starting temperature, and then to 300 K in a few ps. VASP, in r²SCAN+rVV10 without spin, then relaxed each glass's atoms and volume at 0 K. Springs kept the hot anions from pairing. So fast a quench leaves more disorder than a real glass has, and the composition may really crystallise or unmix.", "cell": "Number 4 of 6. One cell's values scatter about the glass's.", "atoms_in_the_cell": {"Mg": 9, "O": 58, "Sn": 16, "Zn": 17}, "structure": {"method": "A learned potential's quench, last relaxed in r²SCAN+rVV10 by our DFT code.", "cubic_cell_side_angstrom": 10.774, "positions_angstrom": {"Mg": [[3.01, 10.22, 9.16], [8.87, 1.76, 10.07], [10.61, 4.36, 10.67], [1.57, 9.95, 6.7], [4.96, 5.52, 2.42], [6.88, 10.28, 10.6], [2.53, 6.57, 0.93], [1.53, 4.49, 2.66], [9.77, 8.13, 6.92]], "O": [[7.48, 4.67, 7.17], [4.62, 10.24, 10.4], [6.92, 9.84, 8.62], [3.18, 5.7, 9.93], [2.44, 0.45, 5.21], [3.24, 3.55, 5.02], [1.42, 10.75, 10.36], [0.26, 9.08, 8.08], [10.13, 2.45, 0.75], [9.87, 4.4, 2.88], [7.55, 1.08, 5.21], [8.45, 9.81, 3.35], [6.26, 10.25, 1.81], [2.64, 8.28, 10.49], [3.26, 1.92, 0.76], [7.58, 6.59, 4.54], [5.22, 1.47, 3.25], [2.34, 0.86, 7.9], [10.29, 1.3, 4.43], [1.44, 3.1, 10.15], [4.63, 5.25, 6.87], [1.96, 5.94, 7.15], [2.98, 7.64, 5.03], [4.82, 5.8, 4.31], [0.47, 0.08, 2.08], [3.33, 10.26, 2.34], [8.45, 9.37, 6.14], [0.92, 5.49, 1.05], [10.53, 8.66, 0.51], [3.35, 4.64, 1.73], [1.26, 3.1, 6.92], [10.07, 7.16, 3.18], [9.56, 3.95, 5.59], [1.96, 7.86, 2.51], [8.81, 10.65, 0.04], [7.91, 3.45, 9.95], [9.07, 5.79, 0.05], [10.25, 4.56, 8.59], [6.2, 1.62, 0.2], [4.47, 7.29, 1.72], [6.74, 8.19, 10.75], [7.48, 1.84, 7.8], [6.7, 3.84, 4.84], [1.45, 5.51, 4.35], [3.03, 8.99, 7.56], [6.13, 7.58, 6.57], [10.29, 6.5, 5.86], [7.98, 2.08, 2.44], [4.81, 1.56, 6.07], [5.29, 9.3, 4.59], [6.56, 5.91, 9.43], [4.56, 3.42, 9.2], [10.1, 1.0, 8.78], [8.62, 7.16, 8.22], [4.77, 7.63, 8.91], [0.41, 9.14, 5.27], [6.57, 4.94, 1.65], [1.22, 2.54, 2.65]], "Sn": [[7.87, 2.89, 6.16], [10.39, 9.97, 9.68], [2.93, 2.07, 6.4], [9.9, 2.44, 2.84], [1.23, 1.57, 0.82], [8.37, 5.21, 8.96], [7.08, 0.53, 3.31], [3.28, 3.81, 10.66], [3.17, 5.57, 5.49], [4.68, 0.65, 1.34], [6.26, 5.66, 5.77], [0.3, 4.84, 6.81], [6.77, 7.87, 8.56], [9.29, 5.64, 4.26], [1.03, 7.55, 4.23], [4.68, 8.27, 0.03]], "Zn": [[7.48, 0.02, 7.07], [7.15, 8.53, 4.95], [5.04, 2.93, 4.57], [0.87, 2.03, 8.52], [7.23, 6.35, 0.6], [4.79, 5.39, 8.78], [3.88, 8.48, 3.24], [7.06, 3.25, 1.03], [4.36, 8.51, 6.28], [10.31, 6.84, 1.19], [1.7, 9.36, 1.25], [1.32, 0.68, 3.73], [9.6, 10.33, 4.89], [4.33, 0.19, 4.64], [6.23, 2.53, 9.17], [2.67, 7.29, 8.57], [9.48, 9.79, 1.74]]}}, "density": {"method": "The volume that VASP's r²SCAN+rVV10 gave after the learned potential's quench.", "known_error": "It was 4% from the measured density (root mean square) in 45 oxide glasses and dense films.", "g_per_cm3": 5.52}, "thermal_conductivity": {"method": "Calculated by the harmonic theory of Allen and Feldman, in r²SCAN+rVV10 without spin, by our plane-wave PAW DFT code. That relaxed the cell's atoms again at its volume, to 0.003 eV/Å, and found its force constants by perturbation theory, at 500 eV and Γ. They were interpolated to 4×4×4 wavevectors, with the long-ranged forces of the Born charges. A mode's diffusivity sums its couplings to the others by the heat flux, and we gave that sum's delta function a Gaussian's standard deviation of 1.1 meV, which is four spacings of the lower half of the modes. The modes have Bose–Einstein statistics, and the structure is frozen at every temperature. Anharmonicity, the long free paths of sound waves, any electrons' heat and a film's interfaces are left out.", "known_error": "It usually reads low, and it failed its check on films. For about 55 bulk oxide glasses at room temperature, it gave a median 0.8 of the measured value, and 0.65 to 1.1 for eight in ten. About a quarter of those were measured as diffusivities, which we multiplied by our own heat capacities. For 19 oxide and nitride films the median was 0.8 too, but that range was 0.5 to 1.6, and it predicted the changes between one laboratory's films no better than assuming none. In–Zn and In–Ga–Zn oxides read 0.45 to 0.75, and no oxide of Hf or Zr could be checked. Other temperatures are nearly unchecked, and the cold values can be much lower still, as Si₃N₄'s was at 100 K.", "at_300_k_w_per_m_k": 0.745, "along_x_y_and_z_at_300_k_w_per_m_k": [0.755, 0.784, 0.696], "by_temperature_w_per_m_k": {"100 K": 0.395, "150 K": 0.532, "200 K": 0.629, "250 K": 0.697, "300 K": 0.745, "400 K": 0.803, "500 K": 0.834, "600 K": 0.853}}, "dielectric_response": {"method": "Perturbation theory in r²SCAN+rVV10 by our DFT code, on a shifted 2×2×2 mesh, with the ions' part from the harmonic modes at Γ. One soft mode can dominate that part in a cell.", "known_error": "These weren't themselves checked against measurements. In 356 oxide cells both constants were a median 2% above those of a method in VASP, whose static constant erred by about 25% against measured oxides. That one was 1.6 to 1.8 times too high for five of nine films with much La or Zr, and only 0.4 to 0.6 of the four highest measured constants, those of Nb₂O₅, SrTa₂O₆, LaLuO₃ and a bismuth borate.", "electronic_dielectric_constant": 3.88, "static_dielectric_constant": 11.7, "mean_born_charges_e": {"Mg": 2.09, "O": -1.99, "Sn": 3.78, "Zn": 2.12}}, "notes_on_the_results": {"remarks": ["1 of the 6 melts showed Bragg peaks at first, and ended amorphous only when cooled again, faster."]}, "run_times": ["r²SCAN+rVV10 relaxation, perturbation theory with a field and Allen–Feldman sums in our DFT code (100 atoms): 707 s on 16 vCPUs (AMD EPYC)."]}